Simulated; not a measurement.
{"formula": "Ce4MnBr5", "space_group": "C2/m", "property": "a calculation that gave no result", "of": {"calculation": "a fit to the energies of spin orders", "settings": {"transition": "Néel"}}, "method": {"name": "a fit to the energies of spin orders, for the crystal as relaxed in r²SCAN+rVV10", "program": "The DFT code for the ground state"}, "notes": ["The remaining notes are on the crystal's structure and ground state.", "r²SCAN leaves the 4f electron of trivalent Ce at the Fermi level, which can make an insulator a metal. A partly filled 4f shell has several states in r²SCAN, and a calculation can end in one that is up to 0.1 eV per atom above the lowest.", "Beside the open 4f shell of trivalent Ce, Eu or Yb, the gap in r²SCAN+rVV10 usually opens at the 4f levels, and was 4 to 8 times too narrow in our tests on five oxides.", "r²SCAN+rVV10 can choose the wrong magnetic order, or give one to a crystal that really has none."], "caution": "Some of these results are doubtful; see the notes after them.", "structure": {"cell": {"a": 17.889, "b": 4.247, "c": 9.03, "beta": 108.14}, "sites": [["Ce", "4i", 0.1416, 0, 0.0709], ["Ce", "4i", 0.5105, 0, 0.2491], ["Mn", "2a", 0, 0, 0], ["Br", "2c", 0, 0, 0.5], ["Br", "4i", 0.3328, 0, 0.1595], ["Br", "4i", 0.3163, 0, 0.6726]], "relaxed_in": "r²SCAN+rVV10", "starting_structure": "a calculated one from the Alexandria database"}, "ground_state": {"method": "r²SCAN+rVV10", "program": "dft", "energy_above_hull_meV_per_atom": 66, "magnetic_order": "antiferromagnetic"}, "notes_on_the_results": {"notes": ["Those differ slightly, which adds to the error of any difference between the runs, and can by itself fail a check.", "The calculation in r²SCAN+rVV10 gave no ordering temperature. The couplings were to be fitted to the energies of collinear orders. 15 runs were made, in cells of up to 20 atoms, of which 10 are left out, for moments that changed their sizes or directions. The k-meshes have 36 points. The order's distortion, which is averaged out of the structure, is left out of these runs too. It lowers the calculated order, so the model can understate that order's stability and its ordering temperature. That leaves too few to fix the couplings, so there are no values. Spins that turn over or change size with their order don't follow a Heisenberg model.", "The remaining notes are on the crystal's structure and ground state.", "In its magnetic order, a distortion strains the crystal by up to 0.3% and shifts atoms by up to 0.02 Å, which is averaged out in the structure that is given."]}, "run_times": {"this_calculation": ["r²SCAN+rVV10 single point, 9 runs (20 atoms, 36 k-points, spin-polarised): 48 s to 3.2 min each on 16 vCPUs, summing to 15 min.", "r²SCAN+rVV10 single point, 6 runs (10 atoms, 64 k-points, spin-polarised): 2.8 to 11 min each on 16 vCPUs (Intel Xeon), summing to 29 min.", "r²SCAN+rVV10 single point, with its SCF unconverged (10 atoms, 64 k-points, spin-polarised): 3.7 min on 16 vCPUs (Intel Xeon).", "Together these used 13 vCPU-hours."]}}